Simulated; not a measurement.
{"formula": "TaPd5Al", "space_group": "P4/mmm", "property": "orbital make-up of the electronic states", "method": {"name": "r²SCAN, with Löwdin's projections of the states", "program": "our DFT code", "known_error": "In our tests on 61 crystals, our DFT code and VASP agreed within 0.05 eV on a centre and 1 point on a share nine times in ten, but another choice of orbitals often changes a share by 10 to 60% of itself, and typically moves a centre by 0.1 eV, or by 0.3 for an early metal's d and 0.7 for a metal's p."}, "notes": ["Our DFT code projects the states on free atoms' orbitals, made orthogonal by Löwdin's method, and our own script averages over energy, so counts and shares are approximate.", "A shell's centre is the mean energy of the middle 80% of its filled states, over all its element's atoms, and its marks are the means around their 10% and 90% points. Its count includes its share of the bonds, so a formally empty shell has one too.", "Energies are from the Fermi level, and states are counted down to −12 eV, or −17 for Ta 5d and Al 3p. A shell may have gaps between its marks, so its centre is a mean and needn't be a level. Weight in a distant band can pull a mark far out, and the centre too.", "Densities of states are of both spins, and are converged to about 5%, except beside narrow peaks and in dips. Those at the Fermi level are averaged over about 0.1 eV, so beside a steep edge they take in its tail.", "The rest of the states lies in shells that aren't named, such as most elements' outer s, or in no orbital, as between the atoms. Most metals' empty p shells aren't projected on, so their neighbours' counts and shares take in part of that weight.", "These states are calculated without spin–orbit coupling, which would split Ta 5d."], "values": {"filled_shells": {"Ta 5d": {"electrons_per_atom": 3.6, "centre_eV": -3.94, "lower_mark_eV": -6.1, "upper_mark_eV": -1.2}, "Pd 4d": {"electrons_per_atom": 9.3, "centre_eV": -4.14, "lower_mark_eV": -6.0, "upper_mark_eV": -2.3}, "Al 3p": {"electrons_per_atom": 2.2, "centre_eV": -3.89, "lower_mark_eV": -6.5, "upper_mark_eV": -1.4}}, "states_at_the_fermi_level_per_eV_per_atom": 0.32, "mean_states_per_eV_per_atom_in_ranges_from_the_fermi_level": {"−1.5 to 0 eV": 0.15, "−0.3 to 0 eV": 0.15, "0 to 0.3 eV": 0.57, "0 to 1.5 eV": 0.83}, "shares_at_the_fermi_level_percent": {"Ta 5d": 55, "Pd 4d": 21, "Al 3p": 7, "the rest": 17}, "states_at_the_fermi_level_per_eV_per_atom_of_its_element": {"Ta 5d": 1.25, "Pd 4d": 0.097, "Al 3p": 0.16}}, "structure": {"cell": {"a": 3.981, "c": 6.855}, "sites": [["Ta", "1a", 0, 0, 0], ["Pd", "1c", 0.5, 0.5, 0], ["Pd", "4i", 0, 0.5, 0.2785], ["Al", "1d", 0.5, 0.5, 0.5]], "relaxed_in": "r²SCAN", "starting_structure": "a calculated one from the Alexandria database"}, "ground_state": {"method": "r²SCAN", "program": "our DFT code", "energy_above_hull_meV_per_atom": 52, "magnetic_order": "none"}, "notes_on_the_results": {"notes": ["Within 1.5 eV of the Fermi level the density of states, per eV and atom and averaged over about 0.1 eV, is highest (1.63) at +0.55 eV. It stays above half of that from +0.33 to +0.78 eV. Within 1.5 eV of the Fermi level it is lowest (0.066) at −0.35 eV."]}, "run_times": {"this_property": ["Our DFT code, r²SCAN single point with density of states (7 atoms, 405 k-points, 2,890-point k-mesh for the density of states): 40 s on 4 vCPUs (AMD EPYC)."]}}